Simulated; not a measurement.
{"formula": "Mn2TiO6", "space_group": "C2/m", "property": "electric field gradients and quadrupole couplings", "method": {"name": "r²SCAN+U+rVV10 (U = 1.7 eV on Mn and 1.4 eV on Ti)", "program": "dft", "known_error": "In our tests on 74 crystals, none a known magnet or with a U, 83 quadrupole couplings lay typically 10% from the measured ones, but small ones can be far off, and in four salts with nearly degenerate d orbitals Fe's Mössbauer splittings were mostly 1.6 to 3 times too large."}, "notes": ["The gradients are for atoms at rest. Vzz is the tensor's principal value of largest size. A coupling is the size of eQVzz/h, for the isotope's tabulated quadrupole moment Q (Stone, IAEA, INDC(NDS)-0833, 2021). A site's number counts its element's sites in the structure's order.", "The gradients are those of the magnetic state, whose order, uneven filling of the orbitals or slight distortion can give a site a gradient or an asymmetry that the structure's symmetry forbids. Where it makes a site's atoms differ, the largest is given. An NQR line leaves out the hyperfine field of that order, which would split it.", "The remaining notes are on the crystal's structure and ground state.", "In our tests on oxides, the gap in r²SCAN with a U missed measured ones by 0.5 eV on average, and was about as often too wide as too narrow.", "r²SCAN+U+rVV10 can choose the wrong magnetic order, or give one to a crystal that really has none."], "caution": "The crystal's structure or ground state is in some doubt; see the notes after the results.", "structure": {"cell": {"a": 12.146, "b": 2.91, "c": 5.54, "beta": 99.06}, "sites": [["Mn", "4i", 0.3321, 0, 0.6638], ["Ti", "2a", 0, 0, 0], ["O", "4i", 0.1629, 0, 0.1111], ["O", "4i", 0.1751, 0, 0.5639], ["O", "4i", 0.4897, 0, 0.7636]], "relaxed_in": "r²SCAN+U+rVV10 (U = 1.7 eV on Mn and 1.4 eV on Ti)", "starting_structure": "a calculated one from the Alexandria database"}, "values": {"sites": {"Mn": {"Vzz_1e21_V_per_m2": 1.84, "asymmetry": 0.24, "Vzz_axis": "at 79° to its shortest bond (to O)", "isotope": "55Mn", "quadrupole_coupling_size_MHz": 14.7, "highest_NQR_line_MHz": 4.36}, "Ti": {"Vzz_1e21_V_per_m2": 5.89, "asymmetry": 0.13, "isotope": "49Ti", "quadrupole_coupling_size_MHz": 35.2, "highest_NQR_line_MHz": 7.53}, "O1": {"Vzz_1e21_V_per_m2": -5.98, "asymmetry": 0.55, "isotope": "17O", "quadrupole_coupling_size_MHz": 3.7, "highest_NQR_line_MHz": 1.05}, "O2": {"Vzz_1e21_V_per_m2": -3.8, "asymmetry": 0.08, "isotope": "17O", "quadrupole_coupling_size_MHz": 2.35, "highest_NQR_line_MHz": 0.705}, "O3": {"Vzz_1e21_V_per_m2": 5.17, "asymmetry": 0.06, "isotope": "17O", "quadrupole_coupling_size_MHz": 3.2, "highest_NQR_line_MHz": 0.959}}}, "ground_state": {"method": "r²SCAN+U+rVV10", "program": "dft", "energy_above_hull_meV_per_atom": 128, "magnetic_order": "antiferromagnetic"}, "notes_on_the_results": {"notes": ["By Löwdin's projections, Mn's d orbitals hold 4.97 electrons, and dxy + dx²−y² − (dxz + dyz)/2 − dz² is −0.02, with z along the axis of Vzz. These counts move charge from anions to cations, so they compare only between sites with like neighbours, and to about 0.03 electron. A positive imbalance makes Vzz more positive, but uneven p orbitals, which aren't counted, often outweigh it.", "The remaining notes are on the crystal's structure and ground state.", "Another structure of this formula, one from OQMD in space group P-31m, lies 103 meV per atom below the crystal."]}, "run_times": {"this_property": ["r²SCAN+U+rVV10 single point with electric field gradients (18 atoms, 240 k-points, spin-polarised): 20 s on 16 vCPUs (AMD EPYC).", "r²SCAN+U+rVV10 single point (18 atoms, 240 k-points, spin-polarised): 22 s on 16 vCPUs (AMD EPYC).", "Together these used 11 vCPU-minutes."]}}